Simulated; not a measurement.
{"formula": "Sc5MgCo4", "space_group": "P4/mmm", "property": "plasma frequency and Fermi velocity", "method": {"name": "r²SCAN", "program": "The DFT code and BoltzTraP2 26.3.1", "known_error": "In our tests on 28 metals, its plasma frequencies missed the measured ones by 13% in the median and were mostly too high, most of all in the magnets Fe and FeSn, at 1.7 and 2.6 times the measured."}, "notes": ["BoltzTraP2 interpolated the bands from 144 irreducible k-points. The sums over the Fermi surface are at 300 K, without spin–orbit coupling. The plasma frequency is Drude's, unscreened. All electrons are taken to have one mean free path λ, which isn't calculated. Correlations that make electrons heavier are left out.", "These are the figures of the magnetic order that is given, and can change much with that order.", "The remaining notes are on the crystal's structure and ground state.", "r²SCAN puts the magnetic metals Cr, Fe and Co too low in energy beside many of their compounds, so one that has been made can seem unstable, most of all where that element is among its competing phases.", "r²SCAN can give a metal moments that are too large, or that the real one lacks, and can choose the wrong order."], "values": {"plasma_frequency_eV": 3.79, "rms_fermi_velocity_1e5_m_per_s": 5.13, "resistivity_times_mean_free_path_1e-16_ohm_m2": 19.7, "lowest_plasma_frequency_eV": 3.39, "highest_plasma_frequency_eV": 3.97, "resistivity_times_mean_free_path_along_best_axis_1e-16_ohm_m2": 16.7, "resistivity_times_mean_free_path_along_worst_axis_1e-16_ohm_m2": 30.5, "spin_polarisation_of_current_percent": 73}, "structure": {"cell": {"a": 3.155, "c": 17.307}, "sites": [["Sc", "1a", 0, 0, 0], ["Sc", "2g", 0, 0, 0.1806], ["Sc", "2g", 0, 0, 0.3601], ["Mg", "1d", 0.5, 0.5, 0.5], ["Co", "2h", 0.5, 0.5, 0.0912], ["Co", "2h", 0.5, 0.5, 0.2761]], "relaxed_in": "r²SCAN", "starting_structure": "a calculated one, made by putting other elements into a structure from the Materials Project or the Crystallography Open Database and relaxing it with the learned potential PET-OMat"}, "ground_state": {"method": "r²SCAN", "program": "dft", "energy_above_hull_meV_per_atom": 3, "magnetic_order": "ferromagnetic"}, "notes_on_the_results": {"notes": ["The plasma frequency is 3.97 eV in the ab plane and 3.39 along c, with a root mean square of 3.79.", "The resistivity times λ is 16.7 × 10⁻¹⁶ Ω m² in the ab plane and 30.5 along c, with a harmonic mean of 19.7.", "The mean plasma frequency is 3.53 eV for the majority spin and 1.39 eV for the minority spin, which add in squares. In these sums the two spins have 0.24 and 0.12 states per eV and atom, with root-mean-square velocities of 5.79 and 3.31 × 10⁵ m/s. With one relaxation time, the current's spin polarisation is 73%, in favour of the majority spin."]}, "run_times": {"this_property": ["r²SCAN single point with band energies, 3 runs (10 atoms, 484 k-points, spin-polarised): from 15 s (bands at 63 k-points) to 30 s (bands at 320 k-points) on 16 vCPUs (AMD EPYC), summing to 65 s.", "BoltzTraP2, band interpolation and Boltzmann transport, 2 runs (10 atoms, 14 bands): 11 s (63 irreducible k-points) and 12 s (144 irreducible k-points) on 4 vCPUs (AMD EPYC).", "Together these used 19 vCPU-minutes."]}}